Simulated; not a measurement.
{"formula": "WO3N2H4", "space_group": "P3_221", "property": "dielectric response", "method": {"name": "r²SCAN+U (U = 3 eV on W) perturbation theory for the field, and r²SCAN+U+rVV10 (U = 3 eV on W) finite displacements for the vibrations, at 0 K", "program": "dft", "known_error": "In our tests against measurements, in r²SCAN without a U, electronic permittivities under 5, in transition metals' compounds, were typically 10% off (4 crystals), but no tested crystal was molecular or hydrogen-bonded."}, "notes": ["Harmonic stretches of bonds to H lie several per cent above the real ones.", "The indices and the reflectance, at normal incidence, hold well below the gap and above the vibrations, and the polarisability is by Clausius and Mossotti's relation. A single permittivity is a mean over directions, and the single index and the reflectance follow from the mean electronic permittivity. The principal indices are listed lowest first, and the birefringence is their spread.", "Tensors have x along a and y in the plane of a and b, and a Born tensor is that of the atom at its site's listed position, with a row for each direction of the field. An element's sites are numbered in the structure's order.", "The listed frequencies are harmonic, at Γ and transverse, with each degenerate set given once, and a negative one is imaginary. Stability away from Γ wasn't calculated.", "The values leave out spin–orbit coupling.", "The remaining notes are on the crystal's structure and ground state.", "In our tests on oxides, the gap in r²SCAN with a U missed measured ones by 0.5 eV on average, and was about as often too wide as too narrow.", "With spin–orbit coupling a gap in r²SCAN+U+rVV10 is usually too narrow, so it needn't be nearer the real one than the gap without."], "caution": "Some of these results are doubtful; see the notes after them.", "structure": {"cell": {"a": 5.749, "c": 9.195}, "sites": [["W", "3a", 0.1915, 0, "2/3"], ["O", "3b", 0.7995, 0, "1/6"], ["O", "6c", 0.2378, 0.4936, 0.2527], ["N", "6c", 0.006, 0.2567, 0.7547], ["H", "6c", 0.1242, 0.4512, 0.7199], ["H", "6c", 0.184, 0.3883, 0.9457]], "relaxed_in": "r²SCAN+U+rVV10 (U = 3 eV on W)", "starting_structure": "a measured one from the Crystallography Open Database"}, "values": {"static_permittivity": null, "electronic_permittivity": 3.58, "ionic_permittivity": null, "refractive_index": 1.89, "principal_refractive_indices": [1.846, 1.846, 1.985], "birefringence": 0.139, "reflectance_below_the_gap": 0.095, "electronic_polarisability_Å3_per_formula_unit": 9.69, "static_permittivity_tensor": null, "electronic_permittivity_tensor": [[3.41, 0, 0], [0, 3.41, 0], [0, 0, 3.94]], "born_charges_e": [{"site": "W", "mean": 5.51, "tensor": [[4.34, 0, 0], [0, 5.04, -0.03], [0, -1.39, 7.15]]}, {"site": "O1", "mean": -2.43, "tensor": [[-0.89, 0, 0], [0, -1.89, -1.76], [0, -2.33, -4.5]]}, {"site": "O2", "mean": -1.71, "tensor": [[-1.07, -0.49, 0.13], [-0.64, -2.69, 0.7], [0.08, 0.61, -1.38]]}, {"site": "N", "mean": -0.66, "tensor": [[-0.85, 0.31, 0.01], [0.2, -0.74, 0.04], [0.04, 0.19, -0.37]]}, {"site": "H1", "mean": 0.41, "tensor": [[0.29, -0.15, 0.12], [0.04, 0.71, -0.26], [-0.03, -0.09, 0.22]]}, {"site": "H2", "mean": 0.42, "tensor": [[0.43, 0.31, 0], [0.22, 0.62, 0.02], [0.07, 0.1, 0.21]]}], "infrared_active_frequencies_cm-1": [-8, 74, 96, 110, 178, 180, 184, 203, 212, 243, 250, 277, 294, 351, 364, 366, 381, 430, 449, 464, 602, 617, 670, 681, 812, 872, 885, 960, 1022, 1171, 1202, 1246, 1323, 1329, 1434, 1629, 1639, 1662, 3309, 3313, 3322, 3365, 3377, 3378], "permittivity_that_each_adds": null, "other_optical_frequencies_cm-1": [114, 208, 256, 345, 375, 449, 702, 930, 1020, 1224, 1459, 1630, 3326, 3364], "highest_polar_longitudinal_frequency_cm-1": 3397}, "ground_state": {"method": "r²SCAN+U+rVV10", "program": "dft", "energy_above_hull_meV_per_atom": 101, "magnetic_order": "none"}, "notes_on_the_results": {"notes": ["The static permittivity is too unsure to count as a result. A polar vibration, at 8i cm⁻¹, is too near zero to tell whether the crystal would distort, since for such a vibration a real frequency under 47 cm⁻¹ can't be told from an imaginary one. From the electrons and the real vibrations alone, the static permittivity would be 5.61 in the plane of a and b and 12.3 along c, with a mean of 7.85. That leaves out a polar vibration that came out imaginary or at zero, so a real crystal's value may be far higher for a field along that vibration's dipole.", "The lowest optical vibration's kinetic energy is 36% N, 34% O and 21% W, and the highest one's 92% H.", "By site, the lowest vibration's kinetic energy is 36% N, 24% O2 and 21% W."]}, "run_times": {"this_property": ["r²SCAN+U+rVV10 finite-difference Γ-point phonons with their ground state (30 atoms, 48 k-points): 4.1 min on 16 vCPUs (Intel Xeon).", "r²SCAN+U DFPT permittivity and Born charges with their ground state (30 atoms, 48 k-points, further k-points of its own for the field's response): 24 s on 16 vCPUs (AMD EPYC).", "Together these used 71 vCPU-minutes."]}}